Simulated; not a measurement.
{"formula": "RbMn(NO2)3", "space_group": "R3", "property": "orbital make-up of the electronic states", "method": {"name": "r²SCAN+U (U = 1.7 eV on Mn), with Löwdin's projections of the states", "program": "our DFT code", "known_error": "In our tests on eleven compounds of Cr to Ni, VASP's U, which acts on other orbitals than our DFT code's, gave the d states 1 to 9 points more of the valence edge, in one made the lowest empty state another band's, and moved the d states' centre up by up to 0.4 eV and the anion's p down by up to 0.6 in the five where those were compared, while another choice of orbitals often changes a share by 10 to 60% of itself."}, "notes": ["Our DFT code projects the states on free atoms' orbitals, made orthogonal by Löwdin's method, and our own script averages over energy, so counts and shares are approximate.", "A shell's centre is the mean energy of the middle 80% of its filled states, over all its element's atoms, and its marks are the means around their 10% and 90% points. Its count includes its share of the bonds, so a formally empty shell has one too.", "What a shell has below the lowest energy that is counted, as in the 2s bands of N, O and F, is left out, so its count can be short.", "Energies are from the valence-band top, and states are counted down to −12 eV, or −17 for Rb 4p. A shell may have gaps between its marks, so its centre is a mean and needn't be a level. Weight in a distant band can pull a mark far out, and the centre too.", "The U lowers the filled states of the shell that it acts on and raises the empty ones, so these figures depend on its size.", "The shares of the highest filled and the lowest empty state are means over any states that are degenerate with them. Those within 0.3 eV can differ, since a flatter band nearby can outweigh that state.", "The rest of the states lies in shells that aren't named, such as most elements' outer s, or in no orbital, as between the atoms. Most metals' empty p shells aren't projected on, so their neighbours' counts and shares take in part of that weight.", "These states are calculated without spin–orbit coupling, which would split Rb 4p.", "The remaining notes are on the crystal's structure and ground state.", "In our tests on oxides of divalent Mn or Ni, the gap in r²SCAN with a U was mostly too narrow, by up to 1.8 eV.", "r²SCAN+U can choose the wrong magnetic order, or give one to a crystal that really has none."], "values": {"filled_shells": {"Rb 4p": {"electrons_per_atom": 6.0, "centre_eV": -9.45, "lower_mark_eV": -9.5, "upper_mark_eV": -8.6}, "Mn 3d": {"electrons_per_atom": 5.2, "centre_eV": -2.65, "lower_mark_eV": -3.9, "upper_mark_eV": -0.8}, "N 2p": {"electrons_per_atom": 2.6, "centre_eV": -6.85, "lower_mark_eV": -8.6, "upper_mark_eV": -2.0}, "O 2p": {"electrons_per_atom": 4.5, "centre_eV": -4.35, "lower_mark_eV": -9.0, "upper_mark_eV": -1.2}}, "shares_within_0.3_eV_of_the_valence_band_top_percent": {"O 2p": 47, "Mn 3d": 23, "N 2p": 16, "the rest": 14}, "shares_within_0.3_eV_of_the_conduction_band_bottom_percent": {"N 2p": 48, "O 2p": 46, "Mn 3d": 3, "the rest": 3}, "shares_of_the_highest_filled_state_percent": {"O 2p": 48, "Mn 3d": 23, "N 2p": 17, "the rest": 13}, "shares_of_the_lowest_empty_state_percent": {"N 2p": 48, "O 2p": 44, "Mn 3d": 4, "the rest": 4}}, "structure": {"cell": {"a": 7.45, "c": 8.95}, "sites": [["Rb", "3a", 0, 0, 0], ["Mn", "3a", 0, 0, 0.4613], ["N", "9b", 0.1782, 0.3908, 0.3035], ["O", "9b", 0.1037, 0.4413, 0.9528], ["O", "9b", 0.1039, 0.7186, 0.4102]], "relaxed_in": "r²SCAN+U (U = 1.7 eV on Mn)", "starting_structure": "a calculated one from the Open Quantum Materials Database"}, "ground_state": {"method": "r²SCAN+U", "program": "our DFT code", "energy_above_hull_meV_per_atom": 190, "magnetic_order": "antiferromagnetic"}, "notes_on_the_results": {"notes": ["The highest energy at which Rb 4p holds most of the states is −9.32 eV, and the next band begins 1.25 eV above that."]}, "run_times": {"this_property": ["Our DFT code, r²SCAN+U single point with density of states (22 atoms, 4×4×4 k-mesh, 9×9×9 k-mesh for the density of states, spin-polarised): 1.7 min on 16 vCPUs (Intel Xeon)."]}}